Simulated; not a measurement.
{"material": "amorphous Sn₇₁Zr₂₉ oxide", "family": "amorphous oxide semiconductors", "design": {"base": "Sn", "second": "Zr", "second_percent": 29, "third": null, "third_percent": 0, "fourth": null, "fourth_percent": 0}, "nominal_atomic_percent": {"O": 66.67, "Sn": 23.67, "Zr": 9.67}, "method": "The learned potential PET-MAD-S 1.6 cooled 6 melts of about 102 atoms (starting temperature 3700 to 4300 K) at 81 to 280 K/ps, with its pressure corrected to DFT's, to 45% of their starting temperature, and then to 300 K in a few ps. r²SCAN+rVV10 then relaxed each glass's atoms and volume at 0 K. Springs kept the hot anions from pairing. So fast a quench leaves more disorder than a real glass has, and the composition may really crystallise or unmix. VASP then calculated the cells in r²SCAN+rVV10 at one k-point, without spin. A cell counts as relaxed if no force is over 0.15 eV/Å. A learned potential proposes how the ions follow a strain or a field, and directions in which it slides are pinned. That can leave one cell's modulus a fifth too high. The moduli are Voigt's averages, an upper bound. Neighbours are counted within 1.32 times the cation's usual distance to its three nearest anions, and their means are over the cations. The mean bond length averages each kind of bond's median. The formation energy is from the elements' crystals and molecules, whose runs had their own cutoff and k-meshes, with no correction. The electrons' responses are plain r²SCAN's. ε∞ is from our DFT code, by perturbation theory on a 3×3×3 mesh, with the cells as VASP had relaxed them. The ions' part of κ is VASP's, with Born charges from a finite field at one k-point. The spectrum is VASP's, of independent electrons on a 3×3×3 mesh, with the empty bands raised by HSE06's shift. Tauc's line is fitted where α is 30,000 to 200,000 per cm, and no gap is given where it ends well below the cells' lowest transitions. The index is at 633 nm, from our DFT code's ε∞, with that spectrum's dispersion.", "check_against_measurements": {"summary": "Against measurements on dense films and bulk glasses of oxides and oxynitrides, this method's mean error, and its root-mean-square error in a change, were: density 1% low and 5% (45 cases); Young's modulus 18% low and 21% (29 cases); index 1% high and 3% (34 cases); dielectric constant κ 3% low and 37% (76 cases); Tauc gap 13% low and 23% (31 cases, and 1 with no value). Over amorphous materials of all sorts, they were 1% high and 2% for 50 bond lengths, and 1% high and 13% for 53 coordination numbers. No formation energy or thermal conductivity was compared. Those cases had ε∞ from VASP's finite field at one k-point, so the index and κ with our DFT code's ε∞ haven't been compared with measurements.", "properties": {"density": {"bar": "met", "least_change_taken_as_resolved": "12%"}, "Young's modulus": {"bar": "missed, with an error in a change of 21% (23% among films), against a bar of 11% and 64% for predicting no change", "least_change_taken_as_resolved": "26%"}, "refractive index": {"bar": "missed, with an error in a change of 4.1% among films, against a bar of 3.5% and 19% for predicting no change", "least_change_taken_as_resolved": "7%"}, "dielectric constant κ": {"bar": "missed, with an error in a change of 37% (45% among films), against a bar of 15% and 90% for predicting no change", "least_change_taken_as_resolved": "57%"}, "mean bond length": {"bar": "missed, with an error in a change of 2.7% among films, against a bar of 2% and 22% for predicting no change", "least_change_taken_as_resolved": "4%"}, "mean coordination number": {"bar": "missed, with an error in a change of 13% (15% among films), against a bar of 10% and 69% for predicting no change", "least_change_taken_as_resolved": "17%"}}}, "density_g_per_cm3": {"mean": 6.189, "standard_error": 0.077, "cells": 6}, "youngs_modulus_gpa": {"mean": 132.252, "standard_error": 11.634, "cells": 6}, "refractive_index": {"mean": 2.119, "standard_error": 0.018, "cells": 4}, "static_dielectric_constant": {"mean": 15.734, "standard_error": 0.431, "cells": 4}, "tauc_gap_ev": {"mean": 3.331, "standard_error": 0.076, "cells": 4}, "mean_coordination": {"mean": 6.074, "standard_error": 0.078, "cells": 6}, "mean_bond_length_angstrom": {"mean": 2.092, "standard_error": 0.004, "cells": 6}, "formation_energy_ev_per_atom": {"mean": -2.279, "standard_error": 0.012, "cells": 6}, "reuss_lower_bound_on_youngs_modulus_gpa": 116.591, "neighbours": {"O": {"Sn": {"number": 2.074, "median_distance_angstrom": 2.063}, "Zr": {"number": 0.963, "median_distance_angstrom": 2.155}}, "Sn": {"O": {"number": 5.847, "median_distance_angstrom": 2.063}}, "Zr": {"O": {"number": 6.627, "median_distance_angstrom": 2.155}}}, "spectrum": {"note": "Near and below the gap it includes the defect states that so fast a quench leaves.", "photon_energy_ev": [2.3, 2.8, 3.3, 3.8, 4.3, 4.8, 5.3, 5.8, 6.3], "epsilon_2": [0.0, 0.0, 0.013, 0.136, 0.479, 0.826, 1.28, 1.836, 2.466]}, "notes_on_the_results": {"remarks": ["1 of the 6 melts showed Bragg peaks at first, and ended amorphous only when cooled again, faster.", "HSE06's highest filled and lowest empty levels at Γ, which may be a defect's, lie 3.36, 3.38, 3.06, 2.93 eV apart in the cells. It puts the six levels on each side of the gap 1.12 eV further apart, on average, than r²SCAN does.", "Tauc's line is fitted to the cells' mean r²SCAN spectrum of independent electrons, raised by that much, where α is 30,000 to 200,000 cm⁻¹. α first reaches 10,000 cm⁻¹ at 3.80 eV and 100,000 cm⁻¹ at 4.95 eV.", "The cells' own indices are 2.088, 2.141, 2.089, 2.156, and those cells' mean density is 6.200 g/cm³."]}, "run_times": ["r²SCAN response to a field in our DFT code, 4 runs (99 to 102 atoms): 29 to 43 s each on one H100."]}